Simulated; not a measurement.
{"formula": "SbBO3", "space_group": "P2_1/c", "property": "band gap under pressure", "method": {"name": "r²SCAN+rVV10, from cells of slightly less and more volume with the shape and atoms relaxed, at 0 K", "program": "dft", "known_error": "In our tests of r²SCAN on nine mostly stiff crystals without moments, the gap's dE/d ln V was on average 1.0 eV from the measured one and its dE/dP 7 meV per GPa, though a soft crystal's error per GPa can be many times that."}, "notes": ["The slopes leave out spin–orbit coupling, which can change them.", "The remaining notes are on the crystal's structure and ground state.", "The gap in r²SCAN+rVV10 is typically 20 to 30% too narrow, by our tests."], "caution": "Some of these results are doubtful; see the notes after them.", "values": {"gap_slope_with_pressure_meV_per_GPa": null, "gap_slope_with_log_volume_eV": null, "least_direct_gap_slope_with_log_volume_eV": null, "hydrostatic_bulk_modulus_GPa": 35.0}, "structure": {"cell": {"a": 6.509, "b": 4.956, "c": 8.445, "beta": 107}, "sites": [["Sb", "4e", 0.2417, 0.2051, 0.1184], ["B", "4e", 0.2851, 0.7402, 0.3733], ["O", "4e", 0.1686, 0.6219, 0.4674], ["O", "4e", 0.2256, 0.5028, 0.8173], ["O", "4e", 0.4466, 0.6004, 0.3364]], "relaxed_in": "r²SCAN+rVV10", "starting_structure": "a guess, made by putting other elements into another crystal's structure, and relaxing or resizing it with learned potentials"}, "ground_state": {"method": "r²SCAN+rVV10", "program": "dft", "energy_above_hull_meV_per_atom": 34, "band_gap_eV": 3.56, "band_gap_with_spin_orbit_eV": 3.54, "magnetic_order": "none"}, "notes_on_the_results": {"notes": ["With 2% less and more volume (steps of 0.02 in ln V), and the shape and atoms relaxed, the pressure changes by +0.74 and −0.66 GPa, which is a bulk modulus of 35.0 GPa. Each 1% of volume changes a by 0.18%, b by 0.24% and c by 0.47%, and the angles too.", "The r²SCAN+rVV10 gap changes by +4 meV when squeezed and by +5 meV when stretched. Those make no single slope. The squeezed side alone gives a dE/d ln V of −0.18 eV and the stretched side 0.27, and neither counts as a result.", "The least direct gap changes by +4 meV when squeezed and by +5 meV when stretched. Those make no single slope. The squeezed side alone gives a dE/d ln V of −0.18 eV and the stretched side 0.27, and neither counts as a result.", "The remaining notes are on the crystal's structure and ground state.", "Learned potentials relaxed some other structures of this formula and put them higher, and DFT didn't calculate them, so one may still be lower."]}, "run_times": {"this_property": ["r²SCAN+rVV10 relaxation in a fixed cell, 9 runs (20 atoms, 150 k-points): from 12 s (1 step) to 30 s (8 steps) on 16 vCPUs, summing to 2.6 min.", "r²SCAN+rVV10 single point with band energies, 3 runs (20 atoms, 36 k-points, bands at 61 k-points): 6 to 9 s each on 16 vCPUs (AMD EPYC), summing to 22 s.", "Together these used 48 vCPU-minutes."]}}